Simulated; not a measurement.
{"material": "P4/nmm LaOBr(001) on P6₃/mmc Ti(0001)", "what": "A dielectric film's permittivity, and the inverse capacitance of its ideal interface, calculated in r²SCAN+rVV10", "check_against_measurements": "The interface capacitance from this method failed its check against measurements, so it is only an ideal, abrupt interface's and shouldn't be taken for a real device's. On six measured capacitors it did worse than guessing, being about 60 m²/F too low for two of amorphous Al₂O₃, for which sapphire stood in, and from 7 too low to 9 too high for the others. The permittivities were far better than guessing, but also missed the bars that were set beforehand: the static one through a few crystals with soft modes, and the electronic one narrowly.", "cell": {"method": "Both lattices are from r²SCAN+rVV10 in VASP, and the electrode is strained to fit the film. This is the pair's smallest fit, whose faces needn't be those that would grow. The learned potential PET-MAD, with D3's dispersion, relaxed 32 placings and chose the endings and how the two lie. r²SCAN+rVV10 in our DFT code then relaxed the stack to 0.01 eV/Å, within any symmetry that it nearly had, and with the electrode's last 3 Å held where that potential left it. The DFT runs have no spin. It wasn't searched for unstable modes, and nothing tests whether the two would react.", "film": {"bulk_lattice_lengths_A": [4.143, 4.143, 7.401], "atoms": 150, "thickness_between_outer_atoms_A": 35.4, "plane_at_the_interface_before_relaxing": "5 Br"}, "electrode": {"bulk_lattice_lengths_A": [2.93, 2.93, 4.638], "atoms": 60, "thickness_between_outer_atoms_A": 9.3, "plane_at_the_interface_before_relaxing": "12 Ti", "strain_in_the_plane": "−0.0% and −3.8%"}, "shortest_distance_across": "2.54 Å, from the electrode's Ti to the film's Br"}, "definitions": "The permittivity is along the film's normal. For a film of thickness t, 1/C per area is t/(ε ε₀) plus this one interface's inverse capacitance, and a capacitor's other interface adds its own. t counts from where the film would begin if all its atoms had the density of its middle, and each Å by which that plane is moved into the film adds 11.29/ε m²/F. A negative value only means that the film acts thinner than t. The added oxide thickness is the same quantity in Å of SiO₂. The electrode's imperfect screening is included. A small part of that, the Fermi level's rise within its bands, was worked out from its levels outside the program. Here t counts from 1.09 Å above the electrode's highest atom. Our DFT code's own output counts t from the input's dielectric_boundary, midway between the two sides, and lacks that small part, so it prints another value.", "with_relaxed_ions": {"method": "r²SCAN+rVV10, with holes drawn in by a charged sheet over the film. The ions relax in its field, at 0 K, with the film free along its normal and in shear but clamped in its plane. Constant forces cancel those that the first relaxation left.", "program": "our DFT code", "no_value": "It ran out of memory."}, "with_frozen_ions": {"method": "r²SCAN+rVV10, on 5×2 k-points with 0.15 eV of Gaussian smearing. A charged sheet over the film draws in 3×10¹² holes per cm², and the values come from a straight line through the potential's change in the film. The ions are frozen. Electrons were tried first, with frozen ions, and gave no value.", "program": "Our DFT code (PAW, 500 eV)", "known_error": "The permittivity was 5% too high on average, against 36 measured crystals. This inverse capacitance wasn't compared with measurements. A k-mesh twice as fine moved it by up to 0.3 m²/F on ten electrodes. VASP repeated it within 0.5 on five of the six stacks that had a value in both codes.", "errors_from_the_lines_bend_and_any_leak_alone": {"permittivity": 0.005, "inverse_capacitance_m2_per_F": 0.06}, "electronic_permittivity": 4.26, "inverse_interface_capacitance_m2_per_F": -3.6, "added_oxide_thickness_A": -1.3}, "bulk_crystal": {"method": "The dielectric response of the film's bulk crystal in r²SCAN+rVV10, along the film's normal, at 0 K and in a fixed cell", "program": "our DFT code", "known_error": "Against measurements, the electronic value was 5% too high on average (41 crystals). The static one was a median of 5% off (43), but up to 60% too high where a mode is soft, and over three times too high in rutile.", "pressure_at_this_lattice_GPa": 0.1, "static_permittivity": 11.1, "electronic_permittivity": 4.27}, "structure": {"about": "As relaxed above. The first 150 atoms are the film's.", "cell_in_the_plane_A": [[4.143, 4.143], [-12.43, 8.287]], "symbols": "Br La O O La Br Br La O O La Br Br La O O La Br Br La O O La Br Br La O O La Br Br La O O La Br Br La O O La Br Br La O O La Br Br La O O La Br Br La O O La Br Br La O O La Br Br La O O La Br Br La O O La Br Br La O O La Br Br La O O La Br Br La O O La Br Br La O O La Br Br La O O La Br Br La O O La Br Br La O O La Br Br La O O La Br Br La O O La Br Br La O O La Br Br La O O La Br Br La O O La Br Ti Ti Ti Ti Ti Ti Ti Ti Ti Ti Ti Ti Ti Ti Ti Ti Ti Ti Ti Ti Ti Ti Ti Ti Ti Ti Ti Ti Ti Ti Ti Ti Ti Ti Ti Ti Ti Ti Ti Ti Ti Ti Ti Ti Ti Ti Ti Ti Ti Ti Ti Ti Ti Ti Ti Ti Ti Ti Ti Ti", "positions_A": "-6.09 8.44 52.57; -8.16 10.51 50.98; -8.16 8.44 49.79; -6.09 10.51 49.79; -6.09 8.44 48.60; -8.16 10.51 47.10; -6.09 8.44 45.06; -8.16 10.51 43.56; -8.16 8.44 42.37; -6.09 10.51 42.37; -6.09 8.44 41.17; -8.16 10.52 39.68; -6.09 8.45 37.64; -8.16 10.52 36.15; -8.16 8.45 34.95; -6.09 10.52 34.95; -6.09 8.45 33.75; -8.16 10.52 32.26; -6.08 8.45 30.22; -8.15 10.52 28.72; -8.15 8.45 27.52; -6.08 10.52 27.52; -6.08 8.45 26.33; -8.17 10.53 24.84; -6.07 8.46 22.84; -8.18 10.52 21.34; -8.15 8.45 20.18; -6.08 10.53 20.16; -6.07 8.49 18.97; -8.16 10.34 17.44; -1.94 4.30 52.57; -4.02 6.37 50.98; -4.02 4.30 49.79; -1.94 6.37 49.79; -1.94 4.30 48.59; -4.02 6.37 47.10; -1.94 4.30 45.06; -4.02 6.37 43.56; -4.02 4.30 42.37; -1.94 6.37 42.37; -1.94 4.30 41.17; -4.01 6.37 39.68; -1.94 4.30 37.64; -4.01 6.37 36.15; -4.01 4.30 34.95; -1.94 6.38 34.95; -1.94 4.30 33.75; -4.01 6.38 32.26; -1.94 4.31 30.22; -4.01 6.38 28.73; -4.01 4.31 27.54; -1.94 6.38 27.53; -1.94 4.31 26.34; -4.00 6.37 24.84; -1.91 4.32 22.76; -4.01 6.37 21.32; -3.99 4.34 20.09; -1.91 6.41 20.05; -1.88 4.38 18.87; -4.40 6.30 17.36; -6.09 4.30 52.57; -8.16 6.37 50.98; -4.02 8.44 49.79; -6.09 6.37 49.79; -6.09 4.30 48.59; -8.16 6.37 47.10; -1.94 8.44 45.06; -8.16 6.37 43.56; -4.02 8.44 42.37; -6.09 6.37 42.37; -1.94 8.44 41.17; -8.16 6.37 39.68; -1.94 8.45 37.64; -8.16 6.37 36.15; -4.01 8.45 34.95; -6.09 6.37 34.95; -1.94 8.45 33.75; -8.16 6.38 32.26; -1.94 8.45 30.22; -8.15 6.38 28.72; -4.01 8.45 27.53; -6.08 6.38 27.53; -1.93 8.45 26.34; -8.15 6.38 24.84; -1.92 8.43 22.80; -8.14 6.40 21.37; -4.00 8.46 20.13; -6.08 6.39 20.18; -1.98 8.47 18.93; -7.99 6.61 17.44; -10.23 8.44 52.57; 0.13 2.23 50.98; -12.30 8.44 49.79; -10.23 10.51 49.79; -10.23 8.44 48.59; 0.13 2.23 47.10; -10.23 8.44 45.06; 0.13 2.23 43.56; 0.13 0.16 42.37; 2.20 2.23 42.37; -10.23 8.44 41.17; 0.13 2.23 39.68; -10.23 8.45 37.64; 0.13 2.23 36.14; 0.13 0.16 34.95; 2.20 2.23 34.95; -10.23 8.45 33.75; 0.13 2.23 32.26; -10.23 8.45 30.22; 0.13 2.24 28.73; 0.13 0.17 27.53; 2.20 2.24 27.53; -10.23 8.46 26.33; 0.12 2.25 24.84; -10.25 8.46 22.83; 0.11 2.22 21.27; -8.18 12.56 20.12; 2.18 2.21 20.10; -10.23 8.41 18.93; 0.05 1.95 17.40; 2.20 4.30 52.57; 0.13 6.37 50.98; 0.13 4.30 49.79; -1.94 2.23 49.79; 2.20 4.30 48.59; 0.13 6.37 47.10; 2.20 4.30 45.06; 0.13 6.37 43.56; 0.13 4.30 42.37; -1.94 2.23 42.37; 2.20 4.30 41.17; 0.13 6.37 39.68; 2.20 4.30 37.64; 0.13 6.37 36.14; 0.13 4.30 34.95; -1.94 2.23 34.95; 2.20 4.30 33.75; 0.13 6.38 32.26; 2.20 4.31 30.22; 0.13 6.38 28.73; 0.13 4.31 27.54; -1.94 2.24 27.54; 2.20 4.31 26.34; 0.14 6.39 24.84; 2.18 4.32 22.78; 0.18 6.42 21.26; 0.15 4.33 20.03; -1.93 2.26 20.06; 2.20 4.25 18.88; 0.46 6.87 17.20; -1.82 1.23 6.00; 1.83 3.80 8.20; -1.77 1.23 10.62; 1.83 3.82 12.89; 2.30 5.31 15.32; 0.25 3.30 6.00; -0.24 1.73 8.20; 0.31 3.22 10.58; -0.29 1.72 13.07; 0.30 3.37 15.18; -11.48 8.82 6.00; -7.84 11.40 8.20; -11.46 8.79 10.63; -7.82 11.38 12.99; -11.42 8.82 15.22; -6.65 10.20 6.00; -7.15 8.63 8.20; -6.60 10.15 10.65; -7.13 8.62 13.10; -6.57 10.21 15.27; -9.41 10.89 6.00; -9.91 9.33 8.20; -9.35 10.87 10.59; -9.90 9.33 12.97; -9.45 10.97 15.15; -8.72 8.13 6.00; -9.22 6.56 8.20; -8.68 8.12 10.63; -9.18 6.60 13.00; -8.77 8.16 15.30; -8.03 5.37 6.00; -4.38 7.94 8.20; -7.97 5.35 10.62; -4.41 7.92 12.90; -3.93 9.37 15.21; -5.96 7.44 6.00; -6.45 5.87 8.20; -5.97 7.40 10.63; -6.45 5.82 13.10; -5.89 7.39 15.29; -5.27 4.68 6.00; -1.62 7.25 8.20; -5.24 4.70 10.62; -1.60 7.28 12.88; -5.20 4.52 15.29; -0.44 6.06 6.00; -0.93 4.49 8.20; -0.37 6.04 10.56; -0.96 4.46 12.76; -0.54 5.85 15.10; -3.20 6.75 6.00; -3.69 5.18 8.20; -3.16 6.68 10.61; -3.70 5.20 13.05; -3.06 6.79 15.18; -2.51 3.99 6.00; -3.00 2.42 8.20; -2.54 3.94 10.58; -3.03 2.36 12.99; -2.38 3.91 15.06"}, "run_times": ["structure search with the learned potential PET-MAD and D3 (210 atoms): 194 s on 16 vCPUs (Intel Xeon).", "r²SCAN+rVV10 relaxation of the stack in our DFT code (210 atoms): 2,799 s on 32 vCPUs (AMD EPYC).", "r²SCAN+rVV10 gating of the stack with frozen ions in our DFT code, 2 runs (210 atoms): 959 to 1,843 s each on 60 vCPUs (AMD EPYC, Intel Xeon).", "r²SCAN+rVV10 gating of the stack in our DFT code, with no result: 4,837 s on 60 vCPUs (Intel Xeon).", "r²SCAN+rVV10 dielectric response of the bulk crystal in our DFT code (6 atoms): 66 s on 16 vCPUs (Intel Xeon)."]}